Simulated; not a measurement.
{"material": "amorphous SiO₂/largely crystalline HfO₂ with an oxide layer of 75% Y and 25% B", "family": "dipole layers between amorphous silica and largely crystalline hafnia", "design": {"dopant": "Y", "codopant": "B", "share": 25}, "added_cations_1e14_per_cm2": {"B": 1.81, "Y": 5.44}, "method": "Learned potentials made this structure. NEP89 quenched the two films, and PET-MAD relaxed them, and then, with every mass set to 25 u, melted the middle of the stack at 5000 K, held it at 3200 K for 4.5 ps, cooled it to 1400 K in 9 ps and then to 100 K, and relaxed it. r²SCAN at 500 eV (PAW, Γ point, dipole correction) then relaxed it for up to 12 steps, towards 0.12 eV/Å. Atoms tagged 0 stayed where the potentials put them, and those tagged 2 moved as one body. The undoped stacks' and crystalline oxides' values were calculated beforehand in the DFT code, with the same PAW files. A threshold shift is the vacuum step of a blank, which is the same stack with a layer of HfO₂, less this stack's.", "check_against_measurements": "This method missed its check: for six elements, differences between mean shifts were 0.32 V off, where 0.25 was allowed and predicting no change gives 0.44. That supports a large change's direction, and not its size. The other quantities are unchecked. No measured shift was compared for B. Measured with Y alone, in other stacks: −0.14 V for 0.1 nm of its oxide, and −0.22 V for 0.7 nm (Zheng et al., IEEE Transactions on Electron Devices, 2022).", "limits": "There is no silicon channel, gate metal or fixed charge, and the layer was put at the interface by hand. The potentials have no explicit long-range electrostatics. PET-MAD's energies favour large dipoles more than r²SCAN's do, so it probably exaggerates differences between layers. The slab's free faces can set its gap. The melt's height is fixed by an assumed volume for each oxide, which the added thickness mostly repeats.", "note": "This is one small glass. Its step scatters from glass to glass by 0.6 to 1.2 V, depending on the layer, so only the mean of many is a prediction. A state's shares are as the DFT code divides it among the atoms, and another division would give other shares.", "zero_of_the_shifts": "The blank only adds HfO₂ to HfO₂, which should shift nothing, yet its vacuum step lies 0.26 ± 0.05 V from that of the stack with no layer, for an unknown cause. So the zero of these shifts is unsure by about that much, and those from the blank were mostly more negative than the measured ones.", "threshold_shift_of_all_cells_V": {"mean": -0.289, "standard_error": 0.069, "cells": 127, "mean_from_the_stack_with_no_layer": -0.021}, "r2SCAN": {"vacuum_step_hafnia_less_silica_eV": -2.285, "slab_gap_eV": 2.632, "highest_filled_state_shares": {"O": 0.95, "Si": 0.02, "Hf": 0.0, "Y": 0.03, "B": 0.0}, "lowest_empty_state_shares": {"O": 0.44, "Si": 0.0, "Hf": 0.55, "Y": 0.01, "B": 0.0}, "threshold_shift_V": 1.195, "largest_force_left_eV_per_angstrom": 0.077, "dopants": {"B": {"effective_coordination_number": 2.96, "oxygen_bond_angstrom": 1.367, "share_of_its_oxygens_on_Si": 0.5, "share_of_its_oxygens_on_Hf": 0.5}, "Y": {"effective_coordination_number": 5.33, "oxygen_bond_angstrom": 2.317, "share_of_its_oxygens_on_Si": 0.23, "share_of_its_oxygens_on_Hf": 0.73}}, "Si_O_Si_bridges": 44, "oxygens_on_one_Si": 8, "O_O_bonds": 0}, "structure_from_the_learned_potentials": {"cell_angstrom": [10.5, 10.5, 29.0], "elements": "O O O Si O O Si Si O O O O O O Si O O Si Si O O O Si O O Si Si Si Si O O O Si Si O O O O O O O O O Si O Si O O O O O O Si Si Si O Si O Si O Si O O Si O Si Si O O O O O O O Hf Hf O O O Hf O O O Hf O Hf Hf O O O O Hf O Hf O O Hf O Hf O Hf O O Hf O Hf O O O O O O Hf O O O O Hf Hf Hf O O O O O Hf O Hf O O O Hf Hf Hf O O Hf O Hf O O O O O Y O Y Y O O O O O O O O O Y B O Y Y O B", "tags": "01010100010011000111100111110000001010000111001100110011100000001111001121211112211112222111111121111222212212222111221122211112121121122122112111111111111111111111", "positions_angstrom": [[1.491, 1.993, 8.738], [2.235, 4.236, 10.105], [9.067, 2.102, 5.232], [5.674, 7.994, 13.09], [9.126, 8.83, 7.39], [2.251, 5.95, 12.149], [10.117, 4.784, 8.114], [3.852, 3.66, 6.401], [1.049, 8.034, 7.457], [5.27, 8.648, 9.84], [8.272, 7.332, 5.39], [5.706, 0.946, 7.959], [7.129, 2.155, 9.695], [0.337, 10.12, 8.954], [5.2, 6.271, 7.016], [8.322, 10.027, 5.195], [3.523, 3.583, 7.961], [0.587, 1.002, 9.835], [1.972, 4.423, 11.677], [0.415, 4.047, 12.031], [6.483, 9.046, 12.122], [2.605, 4.09, 5.489], [10.39, 8.672, 8.392], [1.268, 0.712, 11.295], [9.403, 6.159, 11.669], [7.188, 2.617, 11.247], [6.701, 8.875, 10.487], [9.611, 4.617, 11.21], [1.323, 4.971, 5.863], [8.034, 4.657, 5.586], [4.728, 7.453, 6.01], [4.507, 6.543, 8.463], [7.152, 0.854, 8.71], [3.943, 8.838, 6.306], [2.95, 7.656, 10.274], [4.949, 4.838, 6.311], [10.009, 4.684, 9.673], [9.481, 3.463, 7.41], [6.614, 1.457, 5.513], [8.233, 0.871, 7.491], [0.058, 4.29, 5.124], [7.371, 10.099, 9.707], [3.036, 3.432, 12.439], [4.03, 7.943, 9.104], [1.112, 4.947, 7.492], [1.286, 8.006, 5.844], [9.704, 1.654, 10.356], [0.36, 2.14, 14.357], [4.82, 10.1, 5.879], [6.773, 6.34, 7.277], [8.254, 3.839, 11.536], [10.188, 7.678, 9.647], [9.26, 3.594, 5.793], [5.319, 1.043, 6.369], [2.727, 2.946, 9.208], [2.653, 8.468, 12.796], [4.251, 2.488, 11.724], [9.29, 6.03, 7.474], [9.034, 8.709, 5.765], [0.013, 8.662, 5.116], [8.076, 6.075, 6.393], [2.578, 8.879, 5.456], [1.52, 6.485, 5.367], [8.101, 0.973, 5.868], [4.726, 9.102, 13.895], [3.137, 7.256, 11.827], [9.218, 7.569, 10.912], [9.459, 8.855, 11.916], [3.565, 8.89, 7.885], [4.25, 2.17, 5.973], [4.371, 1.367, 12.863], [7.542, 1.485, 12.351], [6.863, 5.43, 23.178], [5.181, 5.514, 17.447], [4.15, 5.667, 23.278], [3.0, 8.837, 19.37], [2.667, 10.159, 14.427], [10.044, 6.698, 18.964], [3.745, 2.151, 10.222], [4.267, 1.764, 23.317], [8.174, 0.316, 23.32], [0.674, 3.25, 17.579], [1.874, 0.338, 19.626], [8.47, 7.662, 19.699], [6.436, 0.676, 19.216], [6.932, 7.358, 22.491], [1.368, 3.623, 21.708], [5.229, 7.38, 23.71], [10.448, 3.548, 23.297], [8.973, 9.06, 18.402], [8.934, 3.988, 18.637], [2.227, 9.672, 16.347], [4.787, 1.576, 15.56], [8.378, 6.579, 14.962], [8.225, 1.467, 20.977], [9.652, 7.523, 13.837], [9.525, 9.138, 23.113], [4.498, 7.622, 18.966], [2.046, 1.98, 18.454], [0.084, 5.166, 21.15], [7.912, 2.01, 19.016], [7.991, 8.116, 23.884], [8.278, 6.24, 21.346], [9.141, 5.167, 22.871], [5.658, 2.014, 21.884], [10.276, 7.937, 17.29], [2.681, 2.174, 22.235], [4.861, 5.454, 21.463], [0.158, 9.552, 16.132], [2.296, 5.08, 22.714], [2.945, 0.056, 23.477], [8.45, 9.071, 21.402], [6.352, 3.936, 21.729], [2.592, 4.288, 15.211], [3.294, 9.555, 21.212], [2.078, 1.133, 16.638], [10.224, 6.827, 23.357], [4.14, 8.994, 22.947], [2.168, 5.943, 16.039], [5.279, 1.161, 17.455], [4.598, 3.715, 23.792], [5.458, 0.075, 23.437], [7.986, 3.354, 22.776], [6.635, 3.951, 19.809], [2.304, 7.056, 20.268], [0.316, 4.766, 18.877], [3.94, 2.33, 18.388], [9.352, 1.859, 22.654], [9.074, 1.198, 17.593], [0.173, 0.41, 23.264], [6.688, 2.732, 17.502], [8.53, 10.228, 16.216], [6.794, 0.174, 21.811], [6.997, 4.771, 17.846], [8.922, 9.821, 14.007], [2.844, 7.408, 23.173], [1.654, 0.278, 21.744], [7.186, 6.756, 18.576], [1.26, 6.885, 21.966], [5.765, 8.828, 21.544], [0.315, 1.914, 21.185], [1.956, 3.787, 19.794], [0.802, 8.854, 22.08], [3.933, 9.85, 17.659], [5.353, 7.953, 17.051], [2.048, 5.596, 17.954], [6.189, 0.767, 14.065], [9.565, 2.819, 15.991], [8.119, 4.867, 16.034], [8.35, 7.973, 16.247], [6.617, 7.191, 14.13], [5.696, 3.236, 11.605], [1.581, 8.51, 17.973], [6.504, 9.989, 16.425], [7.683, 7.603, 10.382], [8.073, 1.39, 15.191], [4.71, 7.013, 12.239], [3.852, 5.543, 19.264], [9.341, 8.732, 13.315], [3.269, 7.685, 15.954], [9.94, 1.099, 12.512], [2.686, 2.192, 14.58], [0.169, 6.342, 16.04], [3.331, 9.259, 13.671]]}, "structure_after_r2SCAN": {"cell_angstrom": [10.5, 10.5, 29.0], "elements": "O O O Si O O Si Si O O O O O O Si O O Si Si O O O Si O O Si Si Si Si O O O Si Si O O O O O O O O O Si O Si O O O O O O Si Si Si O Si O Si O Si O O Si O Si Si O O O O O O O Hf Hf O O O Hf O O O Hf O Hf Hf O O O O Hf O Hf O O Hf O Hf O Hf O O Hf O Hf O O O O O O Hf O O O O Hf Hf Hf O O O O O Hf O Hf O O O Hf Hf Hf O O Hf O Hf O O O O O Y O Y Y O O O O O O O O O Y B O Y Y O B", "tags": "01010100010011000111100111110000001010000111001100110011100000001111001121211112211112222111111121111222212212222111221122211112121121122122112111111111111111111111", "positions_angstrom": [[1.491, 1.993, 8.738], [2.228, 4.219, 10.091], [9.067, 2.102, 5.232], [5.707, 7.911, 13.015], [9.126, 8.83, 7.39], [2.276, 5.901, 12.154], [10.117, 4.784, 8.114], [3.852, 3.66, 6.401], [1.049, 8.034, 7.457], [5.244, 8.652, 9.837], [8.272, 7.332, 5.39], [5.706, 0.946, 7.959], [7.124, 2.174, 9.666], [0.335, 10.112, 8.961], [5.2, 6.271, 7.016], [8.322, 10.027, 5.195], [3.523, 3.583, 7.961], [0.585, 1.004, 9.816], [1.973, 4.386, 11.661], [0.411, 4.069, 12.031], [6.5, 8.995, 12.076], [2.605, 4.09, 5.489], [10.39, 8.672, 8.392], [1.254, 0.721, 11.28], [9.316, 6.13, 11.653], [7.178, 2.596, 11.223], [6.694, 8.856, 10.44], [9.598, 4.595, 11.201], [1.323, 4.971, 5.863], [8.034, 4.657, 5.586], [4.728, 7.453, 6.01], [4.507, 6.543, 8.463], [7.152, 0.854, 8.71], [3.943, 8.838, 6.306], [2.929, 7.611, 10.24], [4.949, 4.838, 6.311], [10.005, 4.677, 9.673], [9.481, 3.463, 7.41], [6.614, 1.457, 5.513], [8.233, 0.871, 7.491], [0.058, 4.29, 5.124], [7.367, 10.099, 9.699], [3.039, 3.373, 12.385], [4.017, 7.937, 9.092], [1.112, 4.947, 7.492], [1.286, 8.006, 5.844], [9.698, 1.665, 10.313], [0.343, 2.084, 14.238], [4.82, 10.1, 5.879], [6.773, 6.34, 7.277], [8.266, 3.786, 11.556], [10.191, 7.636, 9.617], [9.26, 3.594, 5.793], [5.319, 1.043, 6.369], [2.728, 2.937, 9.191], [2.678, 8.412, 12.737], [4.261, 2.447, 11.667], [9.29, 6.03, 7.474], [9.034, 8.709, 5.765], [0.013, 8.662, 5.116], [8.076, 6.075, 6.393], [2.578, 8.879, 5.456], [1.52, 6.485, 5.367], [8.101, 0.973, 5.868], [4.755, 9.002, 13.844], [3.149, 7.198, 11.777], [9.184, 7.526, 10.846], [9.422, 8.822, 11.83], [3.565, 8.89, 7.885], [4.25, 2.17, 5.973], [4.375, 1.281, 12.752], [7.507, 1.423, 12.278], [6.813, 5.374, 22.956], [5.143, 5.415, 17.218], [4.101, 5.611, 23.056], [2.98, 8.734, 19.169], [2.713, 10.125, 14.317], [9.991, 6.64, 18.783], [3.764, 2.13, 10.166], [4.217, 1.708, 23.095], [8.125, 0.259, 23.098], [0.64, 3.189, 17.389], [1.816, 0.25, 19.411], [8.397, 7.601, 19.478], [6.417, 0.588, 19.061], [6.882, 7.301, 22.269], [1.318, 3.567, 21.486], [5.179, 7.324, 23.488], [10.398, 3.491, 23.075], [8.949, 8.993, 18.198], [8.9, 3.9, 18.446], [2.187, 9.614, 16.191], [4.762, 1.506, 15.439], [8.475, 6.478, 14.796], [8.186, 1.417, 20.775], [9.762, 7.532, 13.758], [9.475, 9.081, 22.891], [4.464, 7.518, 18.739], [1.993, 1.919, 18.288], [0.028, 5.101, 20.931], [7.896, 1.944, 18.822], [7.941, 8.059, 23.662], [8.228, 6.184, 21.124], [9.091, 5.11, 22.649], [5.608, 1.957, 21.662], [10.249, 7.86, 17.113], [2.631, 2.117, 22.013], [4.811, 5.398, 21.241], [0.142, 9.484, 15.976], [2.246, 5.023, 22.492], [2.895, -0.0, 23.255], [8.4, 9.014, 21.18], [6.303, 3.879, 21.507], [2.575, 4.211, 15.051], [3.247, 9.494, 20.996], [2.052, 1.066, 16.492], [10.174, 6.77, 23.135], [4.09, 8.937, 22.725], [2.105, 5.869, 15.812], [5.236, 1.061, 17.316], [4.548, 3.658, 23.57], [5.409, 0.018, 23.215], [7.936, 3.298, 22.554], [6.586, 3.907, 19.596], [2.27, 6.965, 20.059], [0.282, 4.715, 18.663], [3.898, 2.227, 18.256], [9.302, 1.802, 22.432], [9.078, 1.124, 17.443], [0.123, 0.353, 23.042], [6.656, 2.635, 17.327], [8.514, 10.155, 16.074], [6.745, 0.118, 21.589], [6.952, 4.683, 17.615], [8.904, 9.783, 13.906], [2.794, 7.351, 22.951], [1.604, 0.221, 21.522], [7.146, 6.684, 18.333], [1.21, 6.828, 21.744], [5.715, 8.772, 21.322], [0.27, 1.862, 20.953], [1.921, 3.741, 19.581], [0.752, 8.797, 21.858], [3.915, 9.755, 17.474], [5.321, 7.852, 16.814], [2.006, 5.537, 17.728], [6.172, 0.667, 13.97], [9.523, 2.766, 15.835], [8.101, 4.775, 15.851], [8.351, 7.878, 16.06], [6.666, 7.103, 14.021], [5.694, 3.225, 11.59], [1.563, 8.401, 17.786], [6.483, 9.903, 16.251], [7.66, 7.577, 10.288], [8.042, 1.33, 15.072], [4.726, 6.947, 12.161], [3.82, 5.45, 19.036], [9.362, 8.703, 13.225], [3.212, 7.595, 15.744], [9.901, 1.061, 12.456], [2.677, 2.1, 14.452], [0.076, 6.204, 15.882], [3.37, 9.189, 13.604]]}, "run_times": ["melt and quench of 2 cells with the learned potential PET-MAD, 64 runs (164 atoms): 1,966 to 5,581 s each on 4 vCPUs (AMD EPYC, Intel Xeon).", "r²SCAN relaxation, 127 runs (164 atoms): 121 to 955 s each on 16 vCPUs (AMD EPYC, Intel Xeon).", "HSE06 single point, 4 runs (164 atoms): 541 to 671 s each on 16 vCPUs (AMD EPYC)."]}